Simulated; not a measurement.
{"formula": "CsPbBr3", "space_group": "P4/mbm", "property": "Seebeck coefficient against doping and temperature", "of": {"carriers": "holes"}, "method": {"name": "Boltzmann equation at a constant relaxation time, on HSE06's bands with spin–orbit coupling, as our own script fitted them to its levels and r²SCAN's", "program": "The DFT code and BoltzTraP2 26.3.1", "known_error": "In our only tests with gaps over 1 eV in r²SCAN, on three oxides and TiCoSb, whose gaps reach 2.2 eV, it fell short of all 14 measured coefficients, typically by a third. Our checks add no k-points between the lines that a note describes, so a value can occasionally be off by several times what they show, above all where many bands cross near an edge, as in a supercell."}, "notes": ["Each mass is that of one parabolic band with as many holes and the same conductivity or Seebeck coefficient.", "The values without an axis are for grains of all orientations side by side.", "While one sign of carrier conducts, the coefficient depends on how the relaxation time changes with energy, and not on its length. The second set of values has scattering in proportion to the density of states, which in doped crystals missed measurements by more, nearly always falling short, and sometimes had the wrong sign.", "Doping only moves the Fermi level in the static crystal's bands, which is crude at 10²¹ per cm³. Phonon drag and polarons are left out, and whether the crystal can be so doped or so heated isn't calculated.", "The remaining notes are on the crystal's structure and ground state.", "Without spin–orbit coupling, the gap in r²SCAN+rVV10 of a halide of Tl or Pb is typically about 10% too narrow.", "With spin–orbit coupling a gap in r²SCAN+rVV10 is usually too narrow, so it needn't be nearer the real one than the gap without."], "caution": "Some of these results are doubtful; see the notes after them.", "structure": {"cell": {"a": 8.115, "c": 5.999}, "sites": [["Cs", "2c", 0, 0.5, 0.5], ["Pb", "2a", 0, 0, 0], ["Br", "2b", 0, 0, 0.5], ["Br", "4g", 0.1837, 0.6837, 0]], "relaxed_in": "r²SCAN+rVV10", "starting_structure": "a calculated one from the Materials Cloud three-dimensional crystals database, as copied in the data set Massive Atomic Diversity"}, "values": {"net_doping_per_cm3": [1e+18, 1e+19, 1e+20, 1e+21], "seebeck_coefficient_microvolt_per_K": {"300 K": [288, 118, 35, null], "600 K": [382, 196, 70, null], "900 K": [443, 252, 107, null]}, "seebeck_coefficient_with_scattering_by_density_of_states_microvolt_per_K": {"300 K": [237, 75, 7, null], "600 K": [322, 138, 18, null], "900 K": [374, 183, 36, null]}, "seebeck_coefficient_by_axis_microvolt_per_K": {"a": {"300 K": [288, 118, 35, null], "600 K": [383, 196, 72, null], "900 K": [445, 254, 109, null]}, "c": {"300 K": [287, 117, 34, null], "600 K": [380, 194, 68, null], "900 K": [441, 250, 104, null]}}, "conductivity_over_relaxation_time_1e18_per_ohm_m_s": {"300 K": [0.13, 1.2, 8.8, null], "600 K": [0.12, 1.1, 8.5, null], "900 K": [0.11, 1.0, 8.1, null]}, "conductivity_over_relaxation_time_by_axis_1e18_per_ohm_m_s": {"a": {"300 K": [0.12, 1.1, 8.3, null], "600 K": [0.11, 1.1, 8.0, null], "900 K": [0.099, 0.95, 7.6, null]}, "c": {"300 K": [0.15, 1.4, 9.9, null], "600 K": [0.14, 1.3, 9.5, null], "900 K": [0.12, 1.2, 9.0, null]}}, "undoped_seebeck_coefficient_microvolt_per_K": {"600 K": 1, "900 K": -6}, "undoped_seebeck_coefficient_with_scattering_by_density_of_states_microvolt_per_K": {"600 K": 36, "900 K": 20}, "undoped_seebeck_coefficient_by_axis_microvolt_per_K": {"a": {"600 K": 87, "900 K": 64}, "c": {"600 K": -118, "900 K": -103}}, "undoped_conductivity_over_relaxation_time_1e18_per_ohm_m_s": {"600 K": 3.9e-06, "900 K": 0.00054}, "undoped_conductivity_over_relaxation_time_by_axis_1e18_per_ohm_m_s": {"a": {"600 K": 3.4e-06, "900 K": 0.00047}, "c": {"600 K": 4.9e-06, "900 K": 0.00068}}, "undoped_carriers_of_each_sign_per_cm3": {"600 K": 16000000000000.0, "900 K": 2500000000000000.0}, "fermi_level_below_the_valence_band_top_eV": {"300 K": [-0.02, 0.07, 0.31, null], "600 K": [-0.1, 0.04, 0.29, null], "900 K": [-0.2, -0.01, 0.27, null]}, "conductivity_mass_in_electron_masses": {"300 K": [0.21, 0.23, 0.32, null], "600 K": [0.24, 0.25, 0.33, null], "900 K": [0.27, 0.28, 0.35, null]}, "seebeck_mass_in_electron_masses": {"300 K": [0.2, 0.2, 0.25, null], "600 K": [0.21, 0.21, 0.26, null], "900 K": [0.23, 0.23, 0.28, null]}, "highest_power_factor_over_relaxation_time_1e10_W_per_m_K2_s": {"300 K": 1.7, "600 K": 4.8, "900 K": 11}, "doping_at_that_power_factor_per_cm3": {"300 K": 7e+18, "600 K": 3e+20, "900 K": 3e+20}, "seebeck_coefficient_at_that_power_factor_microvolt_per_K": {"300 K": 137, "600 K": 50, "900 K": 76}, "with_a_coefficient_of_at_least_100_microvolt_per_K": {"highest_power_factor_over_relaxation_time_1e10_W_per_m_K2_s": {"600 K": 4.8, "900 K": 9.3}, "doping_at_that_power_factor_per_cm3": {"600 K": 3e+19, "900 K": 1e+20}, "seebeck_coefficient_at_that_power_factor_microvolt_per_K": {"600 K": 134, "900 K": 101}}, "gap_of_these_bands_eV": 1.34}, "ground_state": {"method": "r²SCAN+rVV10", "program": "dft", "energy_above_hull_meV_per_atom": 19, "magnetic_order": "none"}, "notes_on_the_results": {"notes": ["The bands are r²SCAN's, corrected by a fit to HSE06's own levels at 53 k-points. Near the edges the fit misses a point that is left out of it by about 1 meV, on average.", "The bands have a gap of 1.34 eV, against a gap of 1.10 eV in r²SCAN with spin–orbit coupling.", "Within 0.3 eV of their top, the valence bands have maxima at Z (one valley). Valleys with a barrier of under 15 meV between them count as one. Where two bands cross, the interpolation can make the crossing look like a valley.", "The sums count the calculated bands' states within 1.2 eV of the band edges, with BoltzTraP2's limit on the Fermi function's argument (fd._FD_XMAX) set to 60. For the second set, our script finds the mean squared velocity at each energy in bins of 0.005 meV, on up to eight randomly shifted k-meshes.", "BoltzTraP2 interpolated the bands from 260 k-points that symmetry leaves distinct, and misses further points near the edges by about 1 meV. The crystal's lattice planes lie up to 8.1 Å apart, so each k-point near a band edge was put on a line of 20 across the zone, at right angles to those planes. As a check, the sums were repeated with lines of half as many, with other random shifts. That changes the given tables of Seebeck coefficients and conductivities by 1% or less, with a coefficient's size taken as at least 86 μV/K and at most 500.", "The undoped values hang on the gap, and the coefficient above all on the assumption that electrons and holes have the same relaxation time. At 900 K the two sets disagree even in its sign, so the bands alone don't settle it. At 600 and 900 K they hold only for a perfect crystal, since a real one's defects can outnumber so few carriers. At 300 K so few carriers cross the gap that they aren't given.", "A null Seebeck coefficient at one doping is where the Fermi level would lie over 0.5 eV beyond the gap, which wasn't calculated.", "The highest power factor is sought among the dopings of 10¹⁷ to 10²¹ per cm³ that give the coefficient the carriers' own sign, and leave the Fermi level within 0.5 eV of the gap. At 600 and 900 K it is still rising at one of those limits. At 600 and 900 K its coefficient is under 100 μV/K in size, so the carriers' own conduction of heat would leave a poor thermoelectric.", "The remaining notes are on the crystal's structure and ground state.", "The crystal lies 19 meV per atom above another structure of this formula, one from the Materials Project in space group Pnma."]}, "run_times": {"this_property": ["r²SCAN single point, 2 runs (10 atoms): 7 s (24 k-points) and 12 s (175 k-points) on 4 vCPUs (AMD EPYC).", "r²SCAN single point with band energies (10 atoms, 24 k-points, bands at 59 k-points): 8 s on 16 vCPUs (AMD EPYC).", "r²SCAN single point with band energies (10 atoms, 24 k-points, bands at 15 k-points): 10 s on 4 vCPUs (AMD EPYC).", "r²SCAN+SOC single point with band energies, 4 runs (10 atoms, 24 k-points): from 7 s (bands at 5 k-points) to 35 s (bands at 61 k-points) on 16 vCPUs (Intel Xeon), summing to 69 s.", "Gaussian-process model of a hybrid's correction to the bands, 3 runs: 1 to 2 s each on 4 vCPUs (AMD EPYC), summing to 4 s.", "HSE06+SOC single point with band energies, 2 runs (10 atoms, 8 k-points, light settings): 2.8 min (bands at 28 k-points) and 4.2 min (bands at 20 k-points) on 16 vCPUs (Intel Xeon).", "r²SCAN+SOC single point with band energies, 2 runs (10 atoms, 24 k-points, bands at 94 k-points): 34 to 39 s each on 16 vCPUs (Intel Xeon).", "BoltzTraP2, band interpolation and Boltzmann transport, 2 runs (10 atoms, 4 bands): 4 s (260 irreducible k-points) and 4 s (183 irreducible k-points) on 4 vCPUs (AMD EPYC).", "BoltzTraP2, band interpolation and search for valleys (10 atoms, 4 bands, 78 irreducible k-points): 2 s on 4 vCPUs (AMD EPYC).", "Together these used 2.6 vCPU-hours."]}}